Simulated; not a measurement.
{"formula": "YSc2IrO8", "space_group": "Cmmm", "property": "Mössbauer parameters", "of": {"nucleus": "193Ir"}, "method": {"name": "r²SCAN", "program": "dft", "known_error": "These runs use the DFT code's usual PAW data, as the ground state did."}, "notes": ["The hyperfine field rests on the calculated magnetic order, leaves out its orbital and dipolar parts, which can be as large, and isn't given as a value. It has hardly been tested at this nucleus, and may be several times off.", "Spin–orbit coupling is left out, which can move the gradients at and beside Ir. In our tests it moved some heavy elements' by next to nothing, and Bi's in Bi₂Se₃ by over half.", "The gradients are those of the magnetic state, whose order, uneven filling of the orbitals or slight distortion can give a site a gradient or an asymmetry that the structure's symmetry forbids.", "The gradient at Ir depends on how its open d shell is filled, which spin–orbit coupling, left out here, can change. In our tests on four salts of Fe with nearly degenerate d orbitals, the splittings were mostly 1.6 to 3 times too large.", "The remaining notes are on the crystal's structure and ground state.", "Without a U, r²SCAN can turn an insulating oxide or halide with moments into a metal.", "The magnetic orders were compared without spin–orbit coupling, which is strong on Ir, and can change which is lowest.", "r²SCAN can give a metal moments that are too large, or that the real one lacks, and can choose the wrong order."], "values": {"sites": {"Ir": {"isomer_shift_mm_per_s": 1.39, "quadrupole_splitting_mm_per_s": -2.16, "Vzz_1e21_V_per_m2": -14.0, "asymmetry": 0.07, "Vzz_axis": "along c", "contact_hyperfine_field_T": null}}}, "structure": {"cell": {"a": 6.802, "b": 6.812, "c": 6.48}, "sites": [["Y", "2a", 0, 0, 0], ["Sc", "4l", 0, 0.5, 0.2427], ["Ir", "2d", 0, 0, 0.5], ["O", "4i", 0, 0.3161, 0], ["O", "4j", 0, 0.2788, 0.5], ["O", "8o", 0.1939, 0, 0.2895]], "relaxed_in": "r²SCAN", "starting_structure": "a calculated one from the Alexandria database"}, "ground_state": {"method": "r²SCAN", "program": "dft", "energy_above_hull_meV_per_atom": 111, "magnetic_order": "antiferromagnetic"}, "notes_on_the_results": {"notes": ["The parameters are for atoms at rest. Velocities are for the γ ray of 73 keV. The splitting has the sign of eQVzz, for the ground level's tabulated quadrupole moment Q of +751 mb (Stone, IAEA, INDC(NDS)-0833, 2021).", "At Ir the calculation gives a contact hyperfine field of size 63.2 T.", "By Löwdin's projections in the DFT code, Ir's d orbitals hold 6.43 electrons, and dxy + dx²−y² − (dxz + dyz)/2 − dz² is −0.11, with z along the axis of Vzz. These counts move charge from anions to cations, so they compare only between sites with like neighbours, and to about 0.03 electron. A positive imbalance makes Vzz more positive, but uneven p orbitals, which aren't counted, often outweigh it.", "The isomer shift is against Ir metal, from the density at the nucleus by a straight line that is fitted to the measured shifts of 7 sites. So few sites make the known error itself unsure, and five of them are complex ions, which we calculated in salts of our own choice."]}, "run_times": {"this_property": ["r²SCAN single point with electric field gradients (24 atoms, 672 k-points, spin-polarised): 1.7 min on 16 vCPUs (Intel Xeon).", "r²SCAN single point with electric field gradients on a coarser k-mesh as a check (24 atoms, 300 k-points, spin-polarised): 74 s on 16 vCPUs (Intel Xeon).", "r²SCAN single point (24 atoms, 288 k-points, spin-polarised): 43 s on 16 vCPUs (AMD EPYC).", "Together these used 58 vCPU-minutes."]}}